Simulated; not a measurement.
{"formula": "La2PtCu", "space_group": "Pmc2_1", "property": "plasma frequency and Fermi velocity", "method": {"name": "r²SCAN", "program": "The DFT code and BoltzTraP2 26.3.1", "known_error": "In our tests on 28 metals, its plasma frequencies missed the measured ones by 13% in the median and were mostly too high, most of all in the magnets Fe and FeSn, at 1.7 and 2.6 times the measured."}, "notes": ["BoltzTraP2 interpolated the bands from 450 irreducible k-points. The sums over the Fermi surface are at 300 K, without spin–orbit coupling. The plasma frequency is Drude's, unscreened. All electrons are taken to have one mean free path λ, which isn't calculated. Correlations that make electrons heavier are left out."], "structure": {"cell": {"a": 4.594, "b": 5.777, "c": 7.576}, "sites": [["La", "2a", 0, 0.1222, 0], ["La", "2b", 0.5, 0.3875, 0.3701], ["Pt", "2a", 0, 0.3783, 0.6459], ["Cu", "2b", 0.5, 0.1188, 0.7216]], "relaxed_in": "r²SCAN", "starting_structure": "a calculated one from the Open Quantum Materials Database"}, "values": {"plasma_frequency_eV": 3.09, "rms_fermi_velocity_1e5_m_per_s": 3.29, "resistivity_times_mean_free_path_1e-16_ohm_m2": 18.8, "lowest_plasma_frequency_eV": 2.97, "highest_plasma_frequency_eV": 3.19, "resistivity_times_mean_free_path_along_best_axis_1e-16_ohm_m2": 18.1, "resistivity_times_mean_free_path_along_worst_axis_1e-16_ohm_m2": 20.0}, "ground_state": {"method": "r²SCAN", "program": "dft", "energy_above_hull_meV_per_atom": 13, "magnetic_order": "none"}, "notes_on_the_results": {"notes": ["The plasma frequency is 3.19 eV along b, 3.12 along c and 2.97 along a, with a root mean square of 3.09. On their own k-mesh, these sums have 0.85 states per eV and atom at the Fermi level.", "The resistivity times λ is 18.1 × 10⁻¹⁶ Ω m² along b, 18.5 along a and 20.0 along c, with a harmonic mean of 18.8."]}, "run_times": {"this_property": ["r²SCAN single point with band energies (8 atoms, 224 k-points, bands at 80 k-points): 47 s on 4 vCPUs (AMD EPYC).", "r²SCAN single point with band energies, 4 runs (8 atoms, 224 k-points): from 15 s (bands at 180 k-points) to 34 s (bands at 320 k-points) on 16 vCPUs (AMD EPYC), summing to 1.7 min.", "BoltzTraP2, band interpolation and Boltzmann transport, 3 runs (8 atoms, 6 bands): from 4 s (80 irreducible k-points) to 5 s (450 irreducible k-points) on 4 vCPUs (AMD EPYC), summing to 13 s.", "Together these used 31 vCPU-minutes."]}}